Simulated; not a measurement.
{"formula": "Mo5Si3", "space_group": "I4/mcm", "property": "relaxed structure and ground state", "method": {"name": "optB88-vdW", "program": "VASP 6.6.1", "in_general": "The crystal is relaxed with density functional theory in VASP, a plane-wave PAW code, using optB88-vdW, a nonlocal van der Waals functional, with spin. DFT starts from a learned potential's guess (PET-MAD or PET-OMat) where that lies near the starting structure, and from the starting structure too where the guess goes far. A few collinear magnetic orders are tried wherever a moment survives, and the relaxation keeps the starting symmetry unless such an order lowers it. All this is at 0 K, for perfectly ordered crystals, without zero-point energy, spin–orbit coupling or a Hubbard U. VASP gives the energies, forces and stresses, and our own optimiser moves the atoms and the cell, with the stress corrected for the finite cutoff."}, "structure": {"cell": {"a": 9.705, "c": 4.926}, "sites": [["Mo", "4b", 0, 0.5, 0.25], ["Mo", "16k", 0.0771, 0.2249, 0], ["Si", "4a", 0, 0, 0.25], ["Si", "8h", 0.1671, 0.6671, 0]], "relaxed_in": "optB88-vdW", "starting_structure": "a measured one from the Crystallography Open Database", "before_relaxation": {"space_group": "I4/mcm", "cell": {"a": 9.62, "c": 4.9}, "sites": [["Mo", "4b", 0, 0.5, 0.25], ["Mo", "16k", 0.074, 0.223, 0], ["Si", "4a", 0, 0, 0.25], ["Si", "8h", 0.17, 0.67, 0]]}}, "values": {"volume_Å3_per_atom": 14.5, "density_g_per_cm3": 8.07, "formation_energy_eV_per_atom": -0.303, "band_gap_eV": 0.0, "magnetic_order": "none"}, "measured": ["Measured at an unlisted temperature: a = 9.620 Å and c = 4.900 Å (Acta Chemica Scandinavica 9, 1107, 1955; COD 1537674). The relaxed volume is 2.3% larger. In the measured cell, the relaxed fractional coordinates put every atom within 0.04 Å of its measured place."], "notes_on_the_results": {"notes": ["Relaxed Mo₅Si₃: space group I4/mcm, 16 atoms in the primitive cell, 14.50 Å³ per atom, 8.07 g/cm³", "Neighbours: Mo1 has 10 Mo (2 at 2.46 and 8 at 3.03 Å) and 4 Si at 2.60 Å. Mo2 has 6 Si at 2.55 to 2.82 Å and 9 Mo at 2.72 to 3.26 Å. Si1 has 2 Si at 2.46 Å and 8 Mo at 2.62 Å. Si2 has 10 Mo at 2.55 to 2.82 Å.", "Formation energy: −0.303 eV per atom, from bcc Mo (space group Im-3m) and Si (space group Fd-3m).", "Magnetism: no moments. No lower state came from starting with parallel spins.", "Band gap (optB88-vdW): none, so it is a metal. The density of states at the Fermi level, averaged over about 0.1 eV, is 0.55 per eV per atom."]}, "run_times": {"this_calculation": ["The learned potential PET-MAD, first guess at the structure, which DFT may not use (16 atoms): 11 s on 4 vCPUs (AMD EPYC).", "VASP, optB88-vdW single point, 4 runs (16 atoms): from 82 s (160 k-points, light settings) to 2.9 min (24 k-points, spin-polarised, light settings) on 32 vCPUs, summing to 8.1 min.", "The learned potential PET-OMat, finite-difference Hessian to precondition DFT's relaxation (16 atoms): 11 s on 4 vCPUs (AMD EPYC).", "VASP, optB88-vdW relaxation (16 atoms, 81 k-points, 4 steps): 4.1 min on 32 vCPUs (AMD EPYC).", "VASP, optB88-vdW single point with band energies (16 atoms, 180 k-points, bands at 82 k-points): 3.2 min on 32 vCPUs (AMD EPYC).", "Together these used 8.2 vCPU-hours."]}}